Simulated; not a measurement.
{"formula": "Sc5Re24", "space_group": "I-43m", "property": "optical response and colour of a metal", "method": {"name": "r²SCAN", "program": "dft", "known_error": "In our tests on 21 metals, its reflectance near 633 nm missed the measured one by 4 percentage points in the median, but by 19 to 28 in copper, TiN and AuAl₂, and in an earlier test by 38 in VN."}, "notes": ["The spectrum is that of independent particles, without local fields or spin–orbit coupling. The free electrons' damping isn't calculated, but taken as 0.1 eV. The transitions between bands are smeared by 0.1 eV, and their lifetimes, which would smooth peaks and dips, are left out.", "A reflectance is a flat surface's at normal incidence, and the colour is that of its mirror reflection in daylight. They and ε are means over polarisations. The film is free-standing and has that mean ε, and the sunlight is AM1.5G. The sphere is far smaller than the wavelength, and a value for a range is a mean over photon energy.", "The lowest plasmon is taken as the first energy at which ε₁ rises through zero with an ε₂ under 2, or under 5 if that zero is sharp."], "structure": {"cell": {"a": 9.693}, "sites": [["Sc", "2a", 0, 0, 0], ["Sc", "8c", 0.1837, 0.1837, 0.1837], ["Re", "24g", 0.0927, 0.0927, 0.715], ["Re", "24g", 0.1398, 0.1398, 0.4631]], "relaxed_in": "r²SCAN", "starting_structure": "a measured one from the Crystallography Open Database"}, "values": {"unscreened_plasma_energy_of_free_electrons_eV": 1.66, "lowest_plasmon_eV": null, "interband_onset_eV": null, "reflectance_percent": {"450 nm": 59, "550 nm": 60, "633 nm": 59, "650 nm": 59}, "permittivity_at_633_nm": {"ε1": 12, "ε2": 35}, "interband_ε2": {"0.5 eV": 80, "0.75 eV": 54, "1 eV": 53, "1.25 eV": 34, "1.5 eV": 34, "2 eV": 35, "3 eV": 26, "5 eV": 17}, "colour_CIELAB": {"L*": 81, "a*": -1, "b*": 1, "C*": 1}, "sunlight_absorbed_by_an_opaque_piece_percent": 40, "daylight_through_a_10_nm_film_percent": 12, "absorption_of_a_small_sphere_in_water_um2_per_um3": {"400 to 700 nm": 7.8, "700 to 1350 nm": 3.1}, "mean_interband_ε2_from_800_to_2500_nm": 48}, "ground_state": {"method": "r²SCAN", "program": "dft", "energy_above_hull_meV_per_atom": 0, "magnetic_order": "none"}, "notes_on_the_results": {"notes": ["The mean ε₁ doesn't rise through zero between 0.1 and 24 eV, so it has no plasmon there.", "The mean ε₂ of the transitions between bands is already over 1 at 0.3 eV, the lowest energy that is looked at, so no onset is given.", "The absorption of a small sphere of it in water has no strong, clear peak between 0.5 and 5 eV, but rises to 32 μm² per μm³ by 5 eV. The sphere's plasmon needs ε₁ near −3.5 and a small ε₂."]}, "run_times": {"this_property": ["r²SCAN single point with independent-particle optics (29 atoms, 6×6×6 k-mesh, 492 bands, k·p interpolation between the k-points): 99 s on 16 vCPUs (AMD EPYC)."]}}